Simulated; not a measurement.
{"formula": "Sc5Cu2", "space_group": "C2/c", "property": "orbital make-up of the electronic states", "method": {"name": "r²SCAN, with Löwdin's projections of the states", "program": "our DFT code", "known_error": "In our tests on 61 crystals, our DFT code and VASP agreed within 0.05 eV on a centre and 1 point on a share nine times in ten, but another choice of orbitals often changes a share by 10 to 60% of itself, and typically moves a centre by 0.1 eV, or by 0.3 for an early metal's d and 0.7 for a metal's p."}, "notes": ["Our DFT code projects the states on free atoms' orbitals, made orthogonal by Löwdin's method, and our own script averages over energy, so counts and shares are approximate.", "A shell's centre is the mean energy of the middle 80% of its filled states, over all its element's atoms, and its marks are the means around their 10% and 90% points. Its count includes its share of the bonds, so a formally empty shell has one too.", "Energies are from the Fermi level, and states are counted down to −12 eV, or −17 for Sc 3d. A shell may have gaps between its marks, so its centre is a mean and needn't be a level. Weight in a distant band can pull a mark far out, and the centre too.", "Densities of states are of both spins, and are converged to about 5%, except beside narrow peaks and in dips. Those at the Fermi level are averaged over about 0.1 eV, so beside a steep edge they take in its tail.", "The rest of the states lies in shells that aren't named, such as most elements' outer s, or in no orbital, as between the atoms. Most metals' empty p shells aren't projected on, so their neighbours' counts and shares take in part of that weight.", "The d shell of Sc is wide enough to take in part of the neighbours' states, so its weight in the filled states and at the Fermi level can be too high."], "structure": {"cell": {"a": 15.011, "b": 6.188, "c": 6.237, "beta": 94.01}, "sites": [["Sc", "4e", 0, 0.0371, 0.25], ["Sc", "8f", 0.094, 0.3723, 0.9581], ["Sc", "8f", 0.2226, 0.0447, 0.2883], ["Cu", "8f", 0.1106, 0.2243, 0.5384]], "relaxed_in": "r²SCAN", "starting_structure": "a calculated one from the Alexandria database"}, "values": {"filled_shells": {"Sc 3d": {"electrons_per_atom": 1.9, "centre_eV": -1.07, "lower_mark_eV": -3.4, "upper_mark_eV": -0.1}, "Cu 3d": {"electrons_per_atom": 9.6, "centre_eV": -3.47, "lower_mark_eV": -3.7, "upper_mark_eV": -3.3}}, "states_at_the_fermi_level_per_eV_per_atom": 0.84, "mean_states_per_eV_per_atom_in_ranges_from_the_fermi_level": {"−1.5 to 0 eV": 0.87, "−0.3 to 0 eV": 1.57, "0 to 0.3 eV": 0.5, "0 to 1.5 eV": 1.11}, "shares_at_the_fermi_level_percent": {"Sc 3d": 76, "Cu 3d": 2, "the rest": 22}, "states_at_the_fermi_level_per_eV_per_atom_of_its_element": {"Sc 3d": 0.88, "Cu 3d": 0.061}}, "ground_state": {"method": "r²SCAN", "program": "our DFT code", "energy_above_hull_meV_per_atom": 42, "magnetic_order": "none"}, "notes_on_the_results": {"notes": ["Within 1.5 eV of the Fermi level the density of states, per eV and atom and averaged over about 0.1 eV, is highest (1.84) at the upper end of that range. Within 1.5 eV of the Fermi level it is lowest (0.24) at +0.30 eV."]}, "run_times": {"this_property": ["Our DFT code, r²SCAN single point with density of states (14 atoms, 6×6×6 k-mesh, 1,584-point k-mesh for the density of states): 97 s on 16 vCPUs (AMD EPYC)."]}}